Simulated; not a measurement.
{"formula": "PbErInCl6", "space_group": "P-31c", "property": "refractive index and optical absorption", "method": {"name": "r²SCAN+rVV10 by independent particles, moved to HSE06's gap, without excitons, local fields, phonons or spin–orbit coupling", "program": "Our DFT code (and our DFT code for the ground state's spin–orbit coupling)", "known_error": "We have no test with 4f electrons held in the core, and in our tests on 54 other crystals with direct gaps over 1.2 eV, it missed the refractive index measured below the gap by 3% on average."}, "notes": ["If p, d or f levels of Pb form a band edge, spin–orbit coupling mixes them, which can brighten a weak or forbidden transition, though not one that parity forbids, and can shrink the spread between polarisations. The 4f electrons of Er are held in the core, so every transition from or to them is missing, and the real crystal can absorb light below these onsets.", "The onsets share the error of HSE06's gap. In our tests on ten halides of Tl or Pb, HSE06 without spin–orbit coupling missed the measured gap by 0.3 eV on average, either way.", "In our tests on five halides of Tl or Pb, HSE06's gap with the coupling was 0.4 to 1.0 eV narrower than the measured one.", "The remaining notes are on the crystal's structure and ground state.", "Er is calculated as trivalent, with its 4f electrons held in the core, so their moment and levels are left out. Its PAW file is pslibrary's, regenerated with an added f projector that was set by agreement with VASP.", "The gap in r²SCAN+rVV10 is usually too narrow, but the 4f levels that are left out, above all Pr's and Tb's, can really lie inside a wide gap, and make the real one narrower still.", "With spin–orbit coupling a gap in r²SCAN+rVV10 is usually too narrow, so it needn't be nearer the real one than the gap without."], "values": {"refractive_index_at_long_wavelengths": 1.9, "electronic_permittivity": 3.62, "refractive_index_at_589_nm": 1.96, "refractive_index_at_589_nm_by_polarisation": {"across c": 1.98, "along c": 1.93}, "birefringence_at_long_wavelengths": 0.049, "birefringence_at_589_nm": 0.052, "abbe_number": 20, "onset_of_direct_absorption_at_1_per_μm_eV": 4.36, "onset_above_band_gap_eV": 0.06, "onset_of_direct_absorption_at_10_per_μm_eV": 4.57, "direct_absorption_at_589_nm_per_μm": 0, "efficiency_of_an_ideal_solar_cell_0.5_μm_thick_by_direct_absorption_percent": 0.0}, "structure": {"cell": {"a": 7.247, "c": 12.549}, "sites": [["Pb", "2c", "1/3", "2/3", 0.25], ["Er", "2d", "2/3", "1/3", 0.25], ["In", "2b", 0, 0, 0], ["Cl", "12i", 0.0285, 0.3831, 0.6301]], "relaxed_in": "r²SCAN+rVV10", "starting_structure": "a calculated one from the Alexandria database"}, "ground_state": {"method": "r²SCAN+rVV10", "program": "Our DFT code, and our DFT code for spin–orbit coupling", "energy_above_hull_meV_per_atom": 51, "magnetic_order_without_4f_moments": "none"}, "notes_on_the_results": {"notes": ["Every transition is moved up by 0.58 eV, which makes the least direct gap 4.31 eV, as in HSE06. That is also its band gap.", "The transition across r²SCAN+rVV10's least direct gap, at Γ, is forbidden or nearly so: its Kane energy 2|p|²/m is under 0.01 eV. The first transition at that point whose mean Kane energy is 1 eV or more lies 0.04 eV higher.", "Some polarisation reaches 1 per μm at 4.34 eV, and at 4.52 eV all of them do, a spread of 0.19 eV. By axis, it is first reached at 4.52 eV across c and 4.34 eV along c.", "Up to 11 eV, the mean ε₂, smoothed by 0.1 eV, has peaks of 3.6 at 4.8 eV, 4.7 at 6.2 eV, 6.2 at 6.9 eV and 3.0 at 10.5 eV.", "The mean indices, the absorption, its onsets and the efficiency are from n and k averaged over the three principal polarisations, whose permittivities are the eigenvalues of the complex tensor. The electronic permittivity is the mean of those eigenvalues in the static limit, and so needn't be the mean index squared.", "Spin–orbit coupling, which is left out, narrows the least direct gap by an estimated 0.64 eV, and may move the onsets by as much. That estimate is from r²SCAN's gaps with and without the coupling, in our DFT code.", "The remaining notes are on the crystal's structure and ground state.", "The earlier builds can't add it with PAW files that hold 4f electrons in the core. The two runs' gaps are 3.04 eV with the coupling and 3.73 eV without it, and the gap that is given adds that change to the ground state's own."]}, "run_times": {"this_property": ["Our DFT code, HSE06 single point with band energies (18 atoms, 12 k-points, bands at 4 k-points): 2.3 min on 16 vCPUs (Intel Xeon).", "Our DFT code, r²SCAN+rVV10 single point with independent-particle optics (18 atoms, 48 k-points, 189 bands, k·p interpolation between the k-points): 3.2 min on 4 vCPUs (Intel Xeon).", "Our DFT code, r²SCAN+rVV10 single point with independent-particle optics (18 atoms, 48 k-points, 1 k-point for the optics, 58 empty bands): 1.7 min on 4 vCPUs (Intel Xeon).", "Together these used 57 vCPU-minutes."]}}